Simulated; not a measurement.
{"formula": "Sr2Ag2Zn15", "space_group": "R-3m", "property": "relaxed structure and formation energy", "method": {"name": "r²SCAN", "program": "dft", "known_error": "On alloys and other crystals with few anions or none in our tests, it missed measured formation enthalpies by 0.05 eV per atom and volumes by 1.5% on average. Its competing phases and elements may have used any of our builds. Put on one zero, their energies agreed within 0.13 meV per atom in nine of ten, but about one magnetic run in fifty ended in another state."}, "notes": ["A learned potential took the relaxation's first steps, and DFT finished it. No distortion of lower symmetry was looked for, except any that an order of spins or orbitals brings, so the crystal may be unstable against one.", "The hull is built from a list of measured and predicted phases of these elements, in the same method. Most of those were relaxed by a learned potential and then loosely by DFT, which in a few left the potential's cell as it was.", "In our tests the cohesive energies of 22 transition metals missed by 0.4 eV per atom on average, and a compound carries its elements' errors in proportion.", "The states at the Fermi level are averaged over about 0.1 eV.", "A label such as Zn1 counts that element's sites, in the structure's order.", "The formation energy is relative to fcc Sr (ferromagnetic in r²SCAN, unlike the real metal; the moments lower that metal by about 8 meV per Sr atom), fcc Ag and hcp Zn.", "Our list of phases has no other structure of this formula, so none was compared."], "structure": {"cell": {"a": 9.18, "c": 13.165}, "sites": [["Sr", "6c", 0, 0, 0.3434], ["Ag", "6c", 0, 0, 0.1061], ["Zn", "9d", 0.5, 0, 0.5], ["Zn", "18f", 0.2905, 0, 0], ["Zn", "18h", 0.1648, 0.8352, 0.4901]], "relaxed_in": "r²SCAN", "before_relaxation": {"source": "a calculated one from the Alexandria database", "space_group": "R-3m", "cell": {"a": 9.258, "c": 13.521}, "sites": [["Sr", "6c", 0, 0, 0.3425], ["Ag", "6c", 0, 0, 0.1051], ["Zn", "9d", 0.5, 0, 0.5], ["Zn", "18f", 0.2895, 0, 0], ["Zn", "18h", 0.1652, 0.8348, 0.488]]}}, "values": {"formation_energy_eV_per_atom": -0.19, "energy_above_hull_meV_per_atom": 35, "cohesive_energy_eV_per_atom": 1.84, "band_gap_eV": 0.0, "states_at_fermi_level_per_eV_per_atom": 0.32, "unenhanced_sommerfeld_coefficient_mJ_per_K2_per_mol_of_atoms": 0.76, "density_g_per_cm3": 7.11, "volume_Å3_per_atom": 16.86, "magnetic_order": "none", "dimensions_of_bonding": 3, "is_polar": false, "nearest_neighbours_Å": {"Zn–Zn": 2.59, "Ag–Zn": 2.77, "Sr–Ag": 3.12}, "neighbours": {"Sr": "1 Ag at 3.12 Å and 18 Zn at 3.25 to 3.53 Å", "Ag": "12 Zn (3 at 2.77, 3 at 2.84 and 6 at 3.01 Å), 1 Ag at 2.79 Å and 1 Sr at 3.12 Å", "Zn1": "8 Zn (4 at 2.59 and 4 at 2.67 Å), 2 Ag at 2.77 Å and 2 Sr at 3.53 Å [icosahedron]", "Zn2": "8 Zn at 2.59 to 2.82 Å, 2 Ag at 3.01 Å and 2 Sr at 3.28 Å [distorted icosahedron]", "Zn3": "8 Zn at 2.63 to 2.82 Å, 1 Ag at 2.84 Å and 3 Sr (1 at 3.25, 1 at 3.42 and 1 at 3.47 Å) [distorted icosahedron]"}, "lowest_mixture_of_other_formulas": [{"formula": "Sr4Zn51", "space_group": "R-3", "share_of_atoms": 0.827, "formation_energy_eV_per_atom": -0.219, "structure_is_from": "the Materials Project"}, {"formula": "SrAg2", "space_group": "Imma", "share_of_atoms": 0.09, "formation_energy_eV_per_atom": -0.287, "structure_is_from": "the Materials Project"}, {"formula": "Sr2Ag6Zn3", "space_group": "R-3c", "share_of_atoms": 0.083, "formation_energy_eV_per_atom": -0.226, "structure_is_by_analogy": true}], "energy_above_that_mixture_meV_per_atom": 35}, "notes_on_the_results": {"notes": ["The relaxed crystal is itself among the listed phases, one from Alexandria.", "No lower state came from starting with parallel spins."]}, "run_times": {"relaxation_and_ground_state": ["The learned potential PET-MAD, first guess at the structure, which DFT may not use (19 atoms): 8 s on 4 vCPUs (Intel Xeon).", "r²SCAN single point, 2 runs (19 atoms): 7 s (108 k-points, light settings) and 10 s (32 k-points, spin-polarised) on 4 vCPUs (AMD EPYC).", "r²SCAN single point, 3 runs (19 atoms): from 5 s (108 k-points, spin-polarised, light settings) to 15 s (7×7×7 k-mesh) on 16 vCPUs (Intel Xeon), summing to 26 s.", "r²SCAN relaxation (19 atoms, 112 k-points, 5 steps): 15 s on 16 vCPUs (Intel Xeon).", "r²SCAN single point with band energies (19 atoms, 175 k-points, bands at 100 k-points): 30 s on 16 vCPUs (Intel Xeon).", "Together these used 21 vCPU-minutes."]}}